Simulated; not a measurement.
{"formula": "ScInBr4", "space_group": "C2/m", "property": "band gap", "method": {"name": "HSE06, without phonons or spin–orbit coupling, but for the values that name the coupling", "program": "dft", "known_error": "In our tests on 31 oxides and halides of Zn, Cd, Ga, In, Ge, Sn or Sb, HSE06's gap was nearly always narrower than the measured one, by 0.55 eV on average."}, "notes": ["Coordinates of k are in the reciprocal axes of the conventional cell."], "values": {"band_gap_eV": 2.32, "gap_type": "indirect", "valence_top_at": "zone-boundary point k = (0, 0, 0.5)", "conduction_bottom_at": "zone-boundary point k = (1, 0, −0.5)", "least_direct_gap_eV": 2.36, "least_direct_gap_at": "zone-boundary point k = (1, 0, −0.5)", "band_gap_with_spin_orbit_eV": 2.3}, "structure": {"cell": {"a": 12.365, "b": 3.932, "c": 8.118, "beta": 106.42}, "sites": [["Sc", "2a", 0, 0, 0], ["In", "2d", 0, 0.5, 0.5], ["Br", "4i", 0.1371, 0, 0.3092], ["Br", "4i", 0.3789, 0, 0.0891]], "relaxed_in": "r²SCAN+rVV10", "starting_structure": "a calculated one from the Alexandria database"}, "ground_state": {"method": "r²SCAN+rVV10", "program": "dft", "energy_above_hull_meV_per_atom": 50, "band_gap_eV": 1.6, "magnetic_order": "none"}, "notes_on_the_results": {"notes": ["The gap with spin–orbit coupling is HSE06's, less the 0.02 eV that the coupling takes from the gap in r²SCAN on this structure."]}, "run_times": {"this_property": ["HSE06 single point with band energies (6 atoms, 60 k-points, bands at 5 k-points): 6 s on 16 vCPUs (AMD EPYC).", "r²SCAN single point, 2 runs (6 atoms): 6 s (60 k-points) and 11 s (225 k-points) on 4 vCPUs (Intel Xeon).", "r²SCAN single point with band energies, 5 runs (6 atoms, 60 k-points): from 6 s (bands at 28 k-points) to 12 s (bands at 88 k-points) on 4 vCPUs (Intel Xeon), summing to 39 s.", "r²SCAN+SOC single point with band energies (6 atoms, 60 k-points, with a search for the band edges over many further k-points): 9 s on 16 vCPUs (Intel Xeon).", "Together these used 7.7 vCPU-minutes.", "Of these, the runs added for a study of the band edges with spin–orbit coupling (methods run: r²SCAN, r²SCAN+SOC) used 6.1 vCPU-minutes.", "A calculation may also rest on runs that weren't added for it."]}}